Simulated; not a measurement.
{"formula": "SrSnP", "space_group": "P4/nmm", "property": "surface energy and work function", "of": {"face": "(1 0 0)", "termination": "half a plane of SrSnP, with SrSnP at 2.18 Å beneath it as cut"}, "method": {"name": "r²SCAN+rVV10 on a slab", "program": "dft", "known_error": "In our r²SCAN tests, work functions were 0.2 eV too low on average and up to 0.7 (37 faces of 16 crystals), and five elements' mean surface energies within 21% of measurement; compounds' are untested."}, "notes": ["The surface stress is rough: in our test on one face of a metal, it went from 0.8 to 1.9 N/m with the mesh and the thickness.", "The cut leaves half of one plane on each side, and a face that ends in a whole plane can have very different values.", "The cut breaks 10.3 Sr–P (3.08 Å) bonds per nm², for the two new faces together.", "The slab is bare and stoichiometric. A learned potential (PET-OMat) chose its cut and starting positions, from which r²SCAN+rVV10 relaxed it. A reconstruction may have been missed, and no other thickness was tried.", "The values leave out spin–orbit coupling."], "values": {"surface_energy_J_per_m2": 0.79, "work_function_eV": 3.53, "tensile_surface_stress_averaged_over_directions_N_per_m": 0.3, "outer_atoms_move_out_from_slab_middle_A": {"Sr": -0.16, "Sn": -0.22, "P": -0.04}}, "structure": {"origin_choice": 2, "cell": {"a": 4.356, "c": 8.938}, "sites": [["Sr", "2c", 0.25, 0.25, 0.1675], ["Sn", "2c", 0.25, 0.25, 0.5517], ["P", "2c", 0.25, 0.25, 0.8264]], "relaxed_in": "r²SCAN+rVV10", "starting_structure": "a calculated one from the Materials Project", "slab": {"atoms": 48, "thickness_A": 17.4, "surface_cell": {"a": 8.71, "b": 8.94, "gamma": 90.0}}}, "ground_state": {"method": "r²SCAN+rVV10", "program": "dft", "energy_above_hull_meV_per_atom": 0, "magnetic_order": "none"}, "notes_on_the_results": {"notes": ["Another cut of this face gives 0.87 J/m²."]}, "run_times": {"this_property": ["The learned potential PET-OMat, first guess at the structure, which DFT may not use (6 atoms): 9 s on 4 vCPUs (Intel Xeon).", "The learned potential PET-OMat, screening and relaxations of candidate slabs, 3 runs (at most 112 atoms): from 38 s (1 face) to 1.9 min (14 faces) on 16 vCPUs (Intel Xeon), summing to 3.4 min.", "r²SCAN+rVV10 relaxation in a fixed cell, 4 runs (cell with vacuum): from 10 s (12 atoms, 81 k-points, 4 steps) to 2.0 min (48 atoms, 25 k-points, 4 steps) on 16 vCPUs (AMD EPYC), summing to 3.6 min.", "r²SCAN+rVV10 single point, 8 runs: from 10 s (6 atoms, 1,352 k-points) to 2.7 min (48 atoms, 49 k-points, cell with vacuum) on 16 vCPUs (AMD EPYC), summing to 5.3 min.", "Together these used 3.3 vCPU-hours.", "These runs were for 4 cuts of its faces together."]}}